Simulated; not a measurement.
{"formula": "In2Se3", "space_group": "Cc", "property": "point defect", "of": {"defect": "Mg on In's site", "site": ["In", "4a", 0, 0.0847, 0]}, "method": {"name": "HSE06 supercell at one k-point, with the atoms held where r²SCAN+rVV10 left them after a search in PBEsol, and corrected for its size", "program": "VASP 6.6.1, with our DFT code for the band gap and the permittivities, and pydefect 0.10.1 for the correction"}, "notes": ["Charges from +1 to −1 were calculated, in a supercell of 50 atoms whose images lie 11.6 Å apart. There, at one mean-value k-point, away from Γ, VASP relaxed eleven defect structures with PBEsol, and then, with r²SCAN+rVV10, the best at each charge that the defect held. A relaxation stops, often at its first step in the second functional, once it is predicted to gain under 4 meV more in the first or 8 meV in the second, and that gain is counted. One that runs out of steps may have up to 50 meV left. The size correction (after Kumagai and Oba) uses a static permittivity of 9.7 to 13.5 by axis. Of two sites it is on the one that is lowest at a charge of −1, by 0.01 eV in PBEsol. Its other charges were started only there, and on another site its levels may differ.", "This Mg has no valence electron left to give once the defect's charge is −1, so at +1 the further holes are on the host's atoms. Only the nearest neighbours are listed, so longer bonds may be left out."], "caution": "Some of these results are doubtful; see the notes after them.", "values": {"host_band_gap_eV": 1.48, "stable_charges": null, "transition_levels": [{"charges": "+1/0", "above_valence_band_eV": null, "below_conduction_band_eV": null}, {"charges": "0/-1", "above_valence_band_eV": 0.23, "below_conduction_band_eV": 1.25}]}, "structure": {"cell": {"a": 7.093, "b": 12.275, "c": 7.077, "beta": 109.23}, "sites": [["In", "4a", 0, 0.0847, 0], ["In", "4a", 0.0281, 0.2558, 0.5036], ["Se", "4a", 0.1249, 0.4243, 0.3517], ["Se", "4a", 0.138, 0.2669, 0.8956], ["Se", "4a", 0.1781, 0.0801, 0.3912]], "relaxed_in": "r²SCAN+rVV10", "starting_structure": "a calculated one from the Alexandria database"}, "ground_state": {"method": "r²SCAN+rVV10", "program": "our DFT code", "energy_above_hull_meV_per_atom": 9, "magnetic_order": "none"}, "repeats": [{"of": "the study of a defect in HSE06", "report": ["Where the record gives no value, any figure that this repeat has for it isn't a value either.", "Our DFT code repeated one HSE06 run for each charge that counts, on the structure that was picked from VASP's runs, with its own PAW files. Counting from the valence-band top, it has (+1/0) at 0.09 eV (0.09 eV); (0/−1) at 0.24 eV (0.23 eV). VASP's values are in brackets. The gap, the step from the supercell's k-point to the true valence-band top and the permittivity weren't repeated. Our DFT code's orbitals weren't examined, so VASP's runs decide which states count.", "The repeat doesn't remove any doubt that the notes give."], "run_times": {"this_calculation": ["Our DFT code, HSE06 single point, 4 runs (50 atoms, 1 k-point): from 1.8 min (charged cell) to 3.4 min (spin-polarised) on 16 vCPUs (Intel Xeon), summing to 8.9 min.", "pydefect, finite-size charge corrections, 2 runs: 2 s each on 4 vCPUs (Intel Xeon).", "Our DFT code, r²SCAN+rVV10 single point with band energies (10 atoms, 4×4×4 k-mesh, bands at 26 k-points): 40 s on 4 vCPUs (Intel Xeon).", "Together these used 2.4 vCPU-hours."]}}], "notes_on_the_results": {"notes": ["VASP then ran HSE06 on three of the defect's structures and on the perfect cell, with the atoms held. Those are the states that were stable in r²SCAN or might become so, and the hybrid hasn't tested any other charge. The valence-band top is the perfect cell's highest level, moved by r²SCAN's step from its k-point to the true top, and the gap of 1.5 eV is HSE06's by our DFT code.", "The study in r²SCAN has these doubts. At a charge of +1, but for the move of the valence-band top to HSE06's, holes are bound hardly more deeply than in the perfect crystal, if at all, and may lie on the host. So that charge isn't counted. Whether a charge more positive than −1 is stable isn't known, since that turns on an energy that this method can't give. The hybrid ran only on its structures, so a level beside a charge of +1 isn't settled here either.", "As the Fermi level rises through the gap, the defect's charge seems to go from +1 to 0, then −1. (+1/0) isn't settled, and came out 0.09 eV above the valence-band top and 1.40 eV below the conduction-band bottom. (0/−1) lies 0.23 eV above the valence-band top and 1.25 eV below the conduction-band bottom.", "Counting from the valence-band top, the study from r²SCAN+rVV10's energies, in the same gap, has (+1/−1) at 0.07 eV. Not all of that study's levels are settled.", "At a charge of −1, it has 4 Se at 2.49 to 2.61 Å, where In had 4 Se at 2.52 to 2.64 Å. At a charge of 0, with one unpaired electron and 61% of the atoms' spin on one Se, it has 4 Se at 2.54 to 2.61 Å, where In had 4 Se at 2.52 to 2.64 Å. At a charge of +1, it has 4 Se at 2.55 to 2.72 Å, where In had 4 Se at 2.52 to 2.64 Å, and one Se atom has moved 0.9 Å off its site, and two Se have formed a bond of 2.47 Å.", "The remaining notes are on the crystal's structure and ground state.", "The crystal lies 9 meV per atom above another structure of this formula, one built by analogy with a form of In₂S₃, in space group I4_1/amd.", "At its size, the gap in r²SCAN+rVV10 is typically 20 to 40% too narrow, by our tests, and can be under half the real one."], "on_the_method": {"known_error": "Only two deep acceptors' levels were checked, which were 0.06 and 0.13 eV deeper than measured."}}, "run_times": {"this_property": ["Our DFT code, r²SCAN single point, 2 runs (10 atoms): 14 s (36 k-points) and 36 s (135 k-points) on 4 vCPUs (AMD EPYC).", "Our DFT code, r²SCAN single point with band energies, 2 runs (10 atoms, 36 k-points): 15 s (bands at 5 k-points) and 38 s (bands at 64 k-points) on 4 vCPUs (AMD EPYC).", "Our DFT code, HSE06 single point (10 atoms, 4×4×4 k-mesh): 2.8 min on 16 vCPUs (AMD EPYC).", "Our DFT code, r²SCAN single point with band energies (10 atoms, 4×4×4 k-mesh, bands at 4 k-points): 24 s on 4 vCPUs (AMD EPYC).", "Our DFT code, r²SCAN DFPT Γ-point phonons, permittivity and Born charges with their ground state (10 atoms, 100 k-points, further k-points of its own for the field's response): 2.2 min on 16 vCPUs (AMD EPYC).", "pydefect, finite-size charge corrections, 13 runs: 1 to 3 s each on 4 vCPUs, summing to 23 s.", "Its runs, timed or not, include those on the perfect crystal, and the semilocal search for the defect's structures."]}}